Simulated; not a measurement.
{"formula": "Sr2ErRuO6", "space_group": "P2_1/c", "property": "effective masses", "method": {"name": "r²SCAN without spin–orbit coupling or phonons, as the bare bands' conductivity masses, averaged over each edge's carriers at 300 K", "program": "Our DFT code and BoltzTraP2 26.3.1", "known_error": "We have no test on magnets or on bands as narrow as its holes', whose masses depend strongly on the functional, and whose real carriers often hop as small polarons."}, "notes": ["A carrier's mass is the harmonic mean over directions.", "The distance to the next band is the least at one k-point, among the states within 0.1 eV of the edge.", "Real 4f levels, which are left out, can lie within the gap, and then take the place of a band edge.", "The moments are held in their order, which a real crystal may have lost at 300 K. Another order, even of nearly the same energy, can halve or double a heavy mass.", "Values are capped at 50 mₑ. A heavier mass is only rough, and the interpolation's noise can make it far too light.", "Coordinates of k are in the reciprocal axes of the conventional cell.", "The remaining notes are on the crystal's structure and ground state.", "Er is calculated as trivalent, with its 4f electrons held in the core, so their moment and levels are left out. Its PAW file is pslibrary's, regenerated with an added f projector that was set by agreement with VASP.", "r²SCAN can choose the wrong magnetic order, or give one to a crystal that really has none."], "caution": "Some of these results are doubtful; see the notes after them.", "values": {"electron_mass_mₑ": 0.98, "electron_masses_by_direction_mₑ": {"along b": 0.6, "along a": 0.72, "normal to the ab plane": "over 50"}, "electron_density_of_states_mass_mₑ": 1.9, "effective_density_of_conduction_states_at_300_K_per_cm3": 6.6e+19, "conduction_bottom_at": "zone-boundary point k = (0, 0, 0.5)", "distance_to_the_next_conduction_band_of_its_spin_eV": 0.37, "hole_mass_mₑ": 3.4, "hole_masses_by_direction_mₑ": {"along b": 2.1, "along a": 2.4, "normal to the ab plane": "over 50"}, "hole_density_of_states_mass_mₑ": 4.9, "effective_density_of_valence_states_at_300_K_per_cm3": 2.7e+20, "valence_top_at": "zone-boundary point k = (0.5, 0.5, 0)", "distance_to_the_next_valence_band_of_its_spin_eV": 0.16}, "structure": {"cell": {"a": 5.748, "b": 5.774, "c": 9.936, "beta": 125.05}, "sites": [["Sr", "4e", 0.2574, 0.0308, 0.7507], ["Er", "2a", 0, 0, 0], ["Ru", "2d", 0.5, 0, 0.5], ["O", "4e", 0.1966, 0.015, 0.2651], ["O", "4e", 0.268, 0.7031, 0.0357], ["O", "4e", 0.3362, 0.2306, 0.0369]], "relaxed_in": "r²SCAN", "starting_structure": "a measured one from the Crystallography Open Database"}, "ground_state": {"method": "r²SCAN", "program": "our DFT code", "energy_above_hull_meV_per_atom": 0, "magnetic_order_without_4f_moments": "antiferromagnetic"}, "notes_on_the_results": {"notes": ["Electrons, whose edge lies at the zone-boundary point k = (0, 0, 0.5): 0.60 mₑ along b, 0.72 along a and 170 normal to the ab plane, with a harmonic mean of 0.98. Their density-of-states mass, with all bands and valleys, is 1.91 mₑ. At the edge's own wavevector, the next band of its spin lies 0.58 eV higher. Among the states within 0.1 eV of the edge, that vertical distance falls to about 0.37 eV.", "Holes, whose edge lies at the zone-boundary point k = (0.5, 0.5, 0): 2.15 mₑ along b, 2.42 along a and 200 normal to the ab plane, with a harmonic mean of 3.39. Their density-of-states mass, with all bands and valleys, is 4.89 mₑ. At the edge's own wavevector, the next band of its spin lies 0.27 eV lower. Among the states within 0.1 eV of the edge, that vertical distance falls to about 0.16 eV.", "The gap of these bands, 1.07 eV, is well under HSE06's, 2.35, so their edges may be other states than the real ones, or have other shapes.", "The remaining notes are on the crystal's structure and ground state.", "Without a U, the gap in r²SCAN of a compound with moments on an open d shell can be several times too narrow.", "The ground state leaves out spin–orbit coupling, which is strong on Ru, and can change or remove the moments, and with them the order and any gap."]}, "run_times": {"this_property": ["Our DFT code, r²SCAN single point with band energies, 5 runs (20 atoms, 150 k-points, spin-polarised): from 35 s (bands at 101 k-points) to 61 s (bands at 320 k-points) on 16 vCPUs (AMD EPYC), summing to 4.3 min.", "BoltzTraP2, band interpolation and Boltzmann transport (20 atoms, 10 bands, 627 irreducible k-points): 9 s on 4 vCPUs (AMD EPYC).", "Together these used 70 vCPU-minutes."]}}